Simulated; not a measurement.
{"formula": "CaBePu2N4", "space_group": "Cmcm", "property": "electric field gradients and quadrupole couplings", "method": {"name": "r²SCAN", "program": "dft", "known_error": "In our tests on 74 crystals, none a known magnet or with a U, 83 quadrupole couplings lay typically 10% from the measured ones, but small ones can be far off, and in four salts with nearly degenerate d orbitals Fe's Mössbauer splittings were mostly 1.6 to 3 times too large."}, "notes": ["The gradients are for atoms at rest. Vzz is the tensor's principal value of largest size. A coupling is the size of eQVzz/h, for the isotope's tabulated quadrupole moment Q (Stone, IAEA, INDC(NDS)-0833, 2021). A site's number counts its element's sites in the structure's order.", "Spin–orbit coupling is left out, which can move the gradients at and beside Pu. In our tests it moved some heavy elements' by next to nothing, and Bi's in Bi₂Se₃ by over half.", "The gradients are those of the magnetic state, whose order, uneven filling of the orbitals or slight distortion can give a site a gradient or an asymmetry that the structure's symmetry forbids. Where it makes a site's atoms differ, the largest is given. An NQR line leaves out the hyperfine field of that order, which would split it.", "The remaining notes are on the crystal's structure and ground state.", "A partly filled 5f shell has several states in r²SCAN, and a calculation can end in one that is up to 0.1 eV per atom above the lowest, with another gap and another ranking of the magnetic orders. In our tests, r²SCAN's volumes for metals with moments on plutonium ran from 6% too small to 10% too large.", "The ground state's moments on plutonium are the spins alone, without the orbital moments that spin–orbit coupling brings. The real moments on plutonium, and their order, may be quite different, and in many such metals they vanish.", "DFT can miss strong correlation in the 5f bands of plutonium, so the real states at the Fermi level may be quite different.", "r²SCAN can give a metal moments that are too large, or that the real one lacks, and can choose the wrong order."], "caution": "Some of these results are doubtful; see the notes after them.", "values": {"sites": {"Ca": {"Vzz_1e21_V_per_m2": 1.02, "asymmetry": 0.69, "isotope": "43Ca", "quadrupole_coupling_size_MHz": 1.01, "highest_NQR_line_MHz": 0.205}, "Be": {"Vzz_1e21_V_per_m2": -0.72, "asymmetry": 0.39, "isotope": "9Be", "quadrupole_coupling_size_MHz": 0.924, "highest_NQR_line_MHz": 0.473}, "Pu": {"Vzz_1e21_V_per_m2": null}, "N1": {"Vzz_1e21_V_per_m2": 3.63, "asymmetry": 0.02, "Vzz_axis": "at 88° to its shortest bond (to Pu)", "isotope": "14N", "quadrupole_coupling_size_MHz": 1.79, "highest_NQR_line_MHz": 1.35}, "N2": {"Vzz_1e21_V_per_m2": -3.55, "asymmetry": 0.83, "Vzz_axis": "along c", "isotope": "14N", "quadrupole_coupling_size_MHz": 1.75, "highest_NQR_line_MHz": 1.68}, "N3": {"Vzz_1e21_V_per_m2": -0.84, "asymmetry": 0.99, "isotope": "14N", "quadrupole_coupling_size_MHz": 0.418, "highest_NQR_line_MHz": 0.417}}}, "structure": {"cell": {"a": 3.455, "b": 11.242, "c": 11.173}, "sites": [["Ca", "4c", 0, 0.0974, 0.25], ["Be", "4c", 0, 0.8142, 0.25], ["Pu", "8f", 0, 0.3683, 0.0567], ["N", "4a", 0, 0, 0], ["N", "4c", 0, 0.4203, 0.25], ["N", "8f", 0, 0.2595, 0.6215]], "relaxed_in": "r²SCAN", "starting_structure": "a calculated one from the Alexandria database"}, "ground_state": {"method": "r²SCAN", "program": "dft", "energy_above_hull_meV_per_atom": 40, "magnetic_order": "ferromagnetic"}, "notes_on_the_results": {"notes": ["In 10²¹ V/m², Vzz comes out as +16.9 (asymmetry 0.59) at Pu. That isn't given as a value, since the f shell may be partly filled, and this calculation can't be relied on for which of its orbitals are filled.", "By Löwdin's projections, N1's p orbital along the axis of Vzz holds 1.28 electrons, and the two across it 1.36 each on average; N2's p orbital along the axis of Vzz holds 1.38 electrons, and the two across it 1.33 each on average; N3's p orbital along the axis of Vzz holds 1.38 electrons, and the two across it 1.36 each on average. These counts move charge from anions to cations, so they compare only between sites with like neighbours, and to about 0.03 electron. In our tests an imbalance of under 0.2 electron followed the gradient poorly.", "At Ca and Be, a coarser mesh of k-points may change the gradient by up to a quarter, or by 0.04 × 10²¹ V/m² where it is small.", "Where the asymmetry is near 1, Vzz's sign and axis say little.", "The remaining notes are on the crystal's structure and ground state.", "The ground state's bands, in r²SCAN, touch or overlap only slightly, and that functional can close a real gap."]}, "run_times": {"this_property": ["r²SCAN single point with electric field gradients, 2 runs (16 atoms, spin-polarised): 41 s (450 k-points) and 4.4 min (864 k-points) on 16 vCPUs.", "r²SCAN single point (16 atoms, 450 k-points, spin-polarised): 89 s on 16 vCPUs (Intel Xeon).", "Together these used 1.8 vCPU-hours."]}}